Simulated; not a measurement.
{"formula": "La2MgPd", "space_group": "P4/mmm", "property": "electric field gradients and quadrupole couplings", "method": {"name": "r²SCAN", "program": "our DFT code", "known_error": "In our tests on 74 crystals, 83 quadrupole couplings of various elements lay typically 10% from the measured ones, and within 25% four times in five, though small ones can be far off."}, "notes": ["The gradients are for atoms at rest. Vzz is the tensor's principal value of largest size. A coupling is the size of eQVzz/h, for the isotope's tabulated quadrupole moment Q (Stone, IAEA, INDC(NDS)-0833, 2021).", "The gradient at Pd is what is left of large parts that cancel. In our repeats of gradients over 0.3 × 10²¹ V/m² that passed our other checks, our DFT code's and VASP's sizes differed by over a quarter at 3 of 36 sites of Pd and 12 of 55 of Pt."], "caution": "Some of these results are doubtful; see the notes after them.", "values": {"sites": {"La": {"Vzz_1e21_V_per_m2": 2.66, "asymmetry": 0.0, "Vzz_axis": "along c (towards a neighbouring La)", "isotope": "139La", "quadrupole_coupling_size_MHz": 13.3, "highest_NQR_line_MHz": 2.84}, "Mg": {"Vzz_1e21_V_per_m2": 0.39, "asymmetry": 0.0, "isotope": "25Mg", "quadrupole_coupling_size_MHz": 1.88, "highest_NQR_line_MHz": 0.563}, "Pd": {"Vzz_1e21_V_per_m2": -3.18, "asymmetry": 0.0, "isotope": "105Pd", "quadrupole_coupling_size_MHz": 50.7, "highest_NQR_line_MHz": 15.2}}}, "structure": {"cell": {"a": 3.785, "c": 7.863}, "sites": [["La", "2g", 0, 0, 0.2845], ["Mg", "1c", 0.5, 0.5, 0], ["Pd", "1d", 0.5, 0.5, 0.5]], "relaxed_in": "r²SCAN", "starting_structure": "a calculated one from the Alexandria database"}, "ground_state": {"method": "r²SCAN", "program": "our DFT code", "energy_above_hull_meV_per_atom": 74, "magnetic_order": "none"}, "notes_on_the_results": {"notes": ["At Mg and Pd, a coarser mesh of k-points may change the gradient by up to a quarter, or by 0.04 × 10²¹ V/m² where it is small."]}, "run_times": {"this_property": ["Our DFT code, r²SCAN single point with electric field gradients (4 atoms, 8,820 k-points): 20 s on 16 vCPUs (Intel Xeon).", "Our DFT code, r²SCAN single point with electric field gradients (4 atoms, 3,388 k-points): 54 s on 4 vCPUs (Intel Xeon).", "Together these used 8.9 vCPU-minutes."]}}